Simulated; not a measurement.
{"formula": "Sn3(AsO4)F3", "space_group": "R3", "property": "relaxed structure and formation energy", "method": {"name": "r²SCAN", "program": "dft", "known_error": "On oxides and halides in our tests, it missed measured formation enthalpies by 0.07 eV per atom and volumes by 1% on average. Its competing phases and elements may have used any of our builds. Put on one zero, their energies agreed within 0.13 meV per atom in nine of ten, but about one magnetic run in fifty ended in another state."}, "notes": ["A learned potential took the relaxation's first steps, and DFT finished it. No distortion of lower symmetry was looked for, except any that an order of spins or orbitals brings, so the crystal may be unstable against one.", "The values with spin–orbit coupling rest on a further run, with no atom moved. All the others leave it out.", "The hull is built from a list of measured and predicted phases of these elements, in the same method. Most of those were relaxed by a learned potential and then loosely by DFT, which in a few left the potential's cell as it was.", "A label such as O1 counts that element's sites, in the structure's order.", "Our list of phases has no other structure of this formula, so none was compared.", "The gap in r²SCAN is typically 20 to 30% too narrow, by our tests."], "values": {"formation_energy_eV_per_atom": -1.807, "energy_above_hull_meV_per_atom": 163, "cohesive_energy_eV_per_atom": 4.23, "band_gap_eV": 4.04, "gap_is_direct": false, "least_direct_gap_eV": 4.07, "density_g_per_cm3": 4.53, "volume_Å3_per_atom": 18.4, "magnetic_order": "none", "formation_energy_with_spin_orbit_eV_per_atom": -1.798, "band_gap_with_spin_orbit_eV": 3.98, "least_direct_gap_with_spin_orbit_eV": 4.01, "dimensions_of_bonding": 3, "is_polar": true, "nearest_neighbours_Å": {"As–O": 1.69, "Sn–F": 2.08}, "neighbours": {"Sn": "2 F at 2.08 and 2.23 Å and 2 O at 2.10 and 2.61 Å [SnF₂O₂, all to one side, with angles of 78 to 150°; 1 more O at 3.03 Å]", "As": "4 O (3 at 1.69 and 1 at 1.70 Å) [AsO₄ tetrahedron]", "O1": "1 As at 1.70 Å and 3 Sn at 2.61 Å", "O2": "1 As at 1.69 Å and 1 Sn at 2.10 Å (As–O–Sn 131°)", "F": "2 Sn at 2.08 and 2.23 Å (153° apart)"}, "lowest_mixture_of_other_formulas": [{"formula": "SnO2", "space_group": "P4_2/mnm", "share_of_atoms": 0.526, "formation_energy_eV_per_atom": -1.869, "structure_is_from": "the Materials Project"}, {"formula": "Sn3F8", "space_group": "P2_1/c", "share_of_atoms": 0.357, "formation_energy_eV_per_atom": -2.574, "structure_is_from": "the Materials Project"}, {"formula": "As", "share_of_atoms": 0.078}, {"formula": "AsOF", "space_group": "Cc", "share_of_atoms": 0.039, "formation_energy_eV_per_atom": -1.723, "structure_is_from": "Alexandria"}], "energy_above_that_mixture_meV_per_atom": 163}, "structure": {"cell": {"a": 12.159, "c": 4.744}, "sites": [["Sn", "9b", 0.0938, 0.5454, 0], ["As", "3a", 0, 0, 0.8371], ["O", "3a", 0, 0, 0.4778], ["O", "9b", 0.0544, 0.1515, 0.9385], ["F", "9b", 0.1295, 0.3977, 0.0729]], "relaxed_in": "r²SCAN", "before_relaxation": {"source": "a calculated one from the Alexandria database", "space_group": "R3", "cell": {"a": 12.459, "c": 4.822}, "sites": [["Sn", "9b", 0.0979, 0.5452, 0], ["As", "3a", 0, 0, 0.8303], ["O", "3a", 0, 0, 0.469], ["O", "9b", 0.0682, 0.153, 0.9273], ["F", "9b", 0.1358, 0.3987, 0.0624]]}}, "notes_on_the_results": {"notes": ["Through its 2 O and 2 F, Sn shares corners with 4 Sn (Sn–F/O–Sn 113 to 153°) and 2 As. Through its 4 O, As shares corners with 6 Sn.", "The formation energy is relative to grey Sn, black As (not its usual form), O₂ molecules and F₂ molecules.", "No moments survive from a start with parallel spins.", "The band gap is indirect, from a point near k = (0, 0.67, 0.48) to a point near k = (0.39, 0.51, 0.39). At their nearest, the two edges' k-points lie 0.19 Å⁻¹ apart. The least direct gap lies at a point near k = (0.35, 0.55, 0.44). Here k is in the reciprocal axes of the conventional cell."]}, "run_times": {"relaxation_and_ground_state": ["The learned potential PET-MAD, first guess at the structure, which DFT may not use (11 atoms): 14 s on 4 vCPUs (AMD EPYC).", "r²SCAN single point, 3 runs (11 atoms): from 8 s (54 k-points) to 14 s (200 k-points) on 4 vCPUs (AMD EPYC), summing to 35 s.", "r²SCAN relaxation (11 atoms, 54 k-points, 6 steps): 20 s on 4 vCPUs (AMD EPYC).", "r²SCAN single point with band energies, 3 runs (11 atoms, 54 k-points): from 17 s (bands at 64 k-points) to 25 s (bands at 66 k-points) on 4 vCPUs (AMD EPYC), summing to 65 s.", "r²SCAN+SOC single point with band energies (11 atoms, 54 k-points, bands at 11 k-points): 11 s on 16 vCPUs (AMD EPYC).", "Together these used 12 vCPU-minutes."]}}